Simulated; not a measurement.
{"formula": "BaO", "space_group": "Fm-3m", "property": "the electronic and static permittivities, Born charges and optical vibrations at Γ", "method": {"name": "the dielectric response, starting from the crystal as relaxed in BLYP", "program": "our DFT code", "run_in": "BLYP", "as_run": ["Our DFT code calculated the response to a field and the vibrations at Γ by perturbation theory in BLYP, for the relaxed crystal."], "by_quantity": ["birefringence: BLYP, of the electrons alone, at long wavelengths; in size", "refractive index: BLYP, of the electrons alone, at long wavelengths"], "in_general": "Perturbation theory gives the electronic permittivity and, except in most magnets, the Born charges. Where it can't take the ground state's functional, another stands in. Harmonic vibrations give the ions' part. Against measurements, r²SCAN's electronic permittivity was typically 5% off (HSE06's 2%), at worst 31% high or 66% low, and the top frequency 3%. Across 120 crystals, r²SCAN's static permittivity was typically 4% off below 20, and 21% above. Our DFT code gives the electrons' response and force constants. A repeat uses VASP. Our own scripts take slopes where runs give only forces or Berry phases, impose symmetry and sum rules, find the modes, and apply Gonze and Lee's formulas."}, "notes": ["Our DFT code calculated the response to a field and the vibrations at Γ by perturbation theory in BLYP, for the relaxed crystal."], "values": {"electronic_permittivity": 4.0, "static_permittivity": 94.8, "refractive_index": 2.001, "birefringence": 0, "lowest_optical_vibration_at_Γ_in_cm⁻¹": 77, "highest_vibration_at_Γ_without_the_longitudinal_shift_in_cm⁻¹": 77, "highest_vibration_at_Γ_with_the_longitudinal_shift_in_cm⁻¹": 377}, "structure": {"cell": {"a": 5.65}, "sites": [["Ba", "4a", 0, 0, 0], ["O", "4b", 0.5, 0.5, 0.5]], "relaxed_in": "BLYP", "starting_structure": "a measured one from the Crystallography Open Database"}, "notes_on_the_results": {"notes": ["Electronic permittivity ε∞, with the ions held: 4.00. Well below the gap and above the vibrations, the mean gives a refractive index of 2.001.", "Born charges in e, as means over directions: Ba +2.68, O −2.68.", "Static permittivity, with the ions free and the cell held: 94.8. The ions' part comes from the vibration at 77 cm⁻¹, whose kinetic energy is 90% O and 10% Ba.", "Optical vibrations at Γ, without the longitudinal shift, in cm⁻¹: 77* (×3). Those marked * are infrared-active. With the field that a long polar wave brings, the highest frequency in any direction is 377 cm⁻¹."]}, "run_times": {"this_calculation": ["Our DFT code, BLYP DFPT Γ-point phonons, permittivity and Born charges with their ground state (2 atoms, 7×7×7 k-mesh, 8×8×8 k-mesh for the field's response in a reduced basis): 7 s on 4 vCPUs (Intel Xeon)."]}}